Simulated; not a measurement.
{"formula": "Ho2O2(CN2)", "space_group": "P-3m1", "property": "electric field gradients and quadrupole couplings", "method": {"name": "r²SCAN", "program": "our DFT code", "known_error": "In our tests on 74 crystals, 83 quadrupole couplings of various elements lay typically 10% from the measured ones, and within 25% four times in five, though small ones can be far off."}, "notes": ["The gradients are for atoms at rest. Vzz is the tensor's principal value of largest size. A coupling is the size of eQVzz/h, for the isotope's tabulated quadrupole moment Q (Stone, IAEA, INDC(NDS)-0833, 2021).", "Any hyperfine field from the 4f moments of Ho is left out.", "The remaining notes are on the crystal's structure and ground state.", "Ho is calculated as trivalent, with its 4f electrons held in the core, so their moment and levels are left out. Its PAW file is pslibrary's, regenerated with an added f projector that was set by agreement with VASP.", "The gap in r²SCAN is usually too narrow, but the 4f levels that are left out, above all Pr's and Tb's, can really lie inside a wide gap, and make the real one narrower still."], "structure": {"cell": {"a": 3.679, "c": 8.131}, "sites": [["Ho", "2d", "1/3", "2/3", 0.3233], ["C", "1a", 0, 0, 0], ["O", "2d", "1/3", "2/3", 0.6026], ["N", "2c", 0, 0, 0.1509]], "relaxed_in": "r²SCAN", "starting_structure": "a calculated one from the Materials Project"}, "values": {"sites": {"Ho": {"Vzz_1e21_V_per_m2": null}, "C": {"Vzz_1e21_V_per_m2": -4.24, "asymmetry": 0.0}, "O": {"Vzz_1e21_V_per_m2": -0.7, "asymmetry": 0.0, "isotope": "17O", "quadrupole_coupling_size_MHz": 0.434, "highest_NQR_line_MHz": 0.13}, "N": {"Vzz_1e21_V_per_m2": 1.53, "asymmetry": 0.0, "Vzz_axis": "along c (towards a neighbouring C)", "isotope": "14N", "quadrupole_coupling_size_MHz": 0.755, "highest_NQR_line_MHz": 0.567}}}, "ground_state": {"method": "r²SCAN", "program": "our DFT code", "energy_above_hull_meV_per_atom": 0, "magnetic_order_without_4f_moments": "none"}, "notes_on_the_results": {"notes": ["In 10²¹ V/m², Vzz comes out as +12.3 (asymmetry 0.00) at Ho. That isn't given as a value, since the 4f electrons are frozen as a round shell, which leaves out their own gradient.", "By Löwdin's projections, N's p orbital along the axis of Vzz holds 1.33 electrons, and the two across it 1.41 each on average. These counts move charge from anions to cations, so they compare only between sites with like neighbours, and to about 0.03 electron. In our tests an imbalance of under 0.2 electron followed the gradient poorly.", "The remaining notes are on the crystal's structure and ground state.", "An estimate puts this formula's other structure higher. It rests on a stored DFT result in VASP's r²SCAN, shifted by a fit to the scale of our DFT code's r²SCAN. Only the shift depends on a structure that a learned potential relaxed."]}, "run_times": {"this_property": ["Our DFT code, r²SCAN single point with electric field gradients (7 atoms, 500 k-points): 4 s on 4 vCPUs (AMD EPYC).", "Our DFT code, r²SCAN single point (7 atoms, 500 k-points): 6 s on 4 vCPUs (AMD EPYC).", "Together these used 40 vCPU-seconds."]}}